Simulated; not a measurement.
{"formula": "C10H12Br2CuN4O2", "space_group": "P-1", "property": "effective masses", "method": {"name": "r²SCAN+rVV10 without spin–orbit coupling or phonons, as the bare bands' conductivity masses, averaged over each edge's carriers at 300 K", "program": "The DFT code and BoltzTraP2 26.3.1"}, "notes": ["A carrier's mass is the harmonic mean over directions.", "The distance to the next band is the least at one k-point, among the states within 0.1 eV of the edge.", "The moments are held in their order, which a real crystal may have lost at 300 K. Another order, even of nearly the same energy, can halve or double a heavy mass.", "Values are capped at 50 mₑ. A heavier mass is only rough, and the interpolation's noise can make it far too light.", "The remaining notes are on the crystal's structure and ground state.", "r²SCAN binds monovalent Cu in halides too weakly against divalent Cu and the metal, by 0.3 to 0.5 eV for each Cu atom in our tests against measurement. So it makes the real CuCl, CuBr and CuI unstable, and halides with less Cu too stable.", "Without a U, the gap in r²SCAN+rVV10 of a compound with moments on an open d shell can be several times too narrow.", "r²SCAN+rVV10 can choose the wrong magnetic order, or give one to a crystal that really has none."], "caution": "Some of these results are doubtful; see the notes after them.", "structure": {"cell": {"a": 3.866, "b": 7.376, "c": 11.442, "alpha": 88.67, "beta": 88.05, "gamma": 81.06}, "sites": [["Cu", "1a", 0, 0, 0], ["C", "2i", 0.0138, 0.4327, 0.7501], ["C", "2i", 0.0396, 0.3295, 0.8526], ["C", "2i", 0.1347, 0.9085, 0.244], ["C", "2i", 0.1709, 0.7972, 0.3454], ["C", "2i", 0.309, 0.762, 0.5447], ["O", "2i", 0.2887, 0.8709, 0.4386], ["N", "2i", 0.0333, 0.843, 0.146], ["N", "2i", 0.0927, 0.6287, 0.3496], ["H", "2i", 0.0814, 0.57, 0.7495], ["H", "2i", 0.0562, 0.7198, 0.5663], ["H", "2i", 0.1229, 0.3812, 0.9329], ["H", "2i", 0.1922, 0.0475, 0.2425], ["H", "2i", 0.3813, 0.8511, 0.611], ["H", "2i", 0.5074, 0.6404, 0.5351], ["Br", "2i", 0.4342, 0.7737, 0.9038]], "relaxed_in": "r²SCAN+rVV10", "starting_structure": "a measured one from the Crystallography Open Database"}, "values": {"electron_mass_mₑ": "over 50", "electron_masses_by_direction_mₑ": {"along a": 31, "at 12° from c": "over 50", "at 12° from the normal to the ac plane": "over 50"}, "electron_density_of_states_mass_mₑ": 16, "effective_density_of_conduction_states_at_300_K_per_cm3": 1.6e+21, "distance_to_the_next_conduction_band_of_its_spin_eV": 1.05, "hole_mass_mₑ": 3.8, "hole_masses_by_direction_mₑ": {"at 9° from a": 1.9, "at 9° from the normal to the ac plane": 4.0, "normal to the ab plane": "over 50"}, "hole_density_of_states_mass_mₑ": 4.1, "effective_density_of_valence_states_at_300_K_per_cm3": 2.1e+20, "distance_to_the_next_valence_band_of_its_spin_eV": 0.25}, "ground_state": {"method": "r²SCAN+rVV10", "program": "dft", "energy_above_hull_meV_per_atom": 281, "magnetic_order": "antiferromagnetic"}, "notes_on_the_results": {"notes": ["Electrons: 30.7 mₑ along a, 180 at 12° from c and 560 at 12° from the normal to the ac plane, with a harmonic mean of 75. Their density-of-states mass, with all bands and valleys, is 16.1 mₑ. At the edge's own wavevector, the next band of its spin lies 1.21 eV higher. Among the states within 0.1 eV of the edge, that vertical distance falls to about 1.05 eV.", "Holes: 1.86 mₑ at 9° from a, 3.95 at 9° from the normal to the ac plane and 550 normal to the ab plane, with a harmonic mean of 3.79. Their density-of-states mass, with all bands and valleys, is 4.06 mₑ. At the edge's own wavevector, the next band of its spin lies 0.40 eV lower. Among the states within 0.1 eV of the edge, that vertical distance falls to about 0.25 eV.", "The gap of these bands, 1.19 eV, is well under HSE06's, 2.68, but HSE06 can overstate the gaps of such compounds, so either may be the nearer.", "The magnetic cell is twice as large as the crystal's primitive cell. That folds the bands, so the next band can be the same one, brought from another wavevector."], "on_the_method": {"known_error": "We have no test on magnets or on crystals of molecules or on bands as narrow as its electrons' and holes', whose masses depend strongly on the functional, and whose real carriers often hop as small polarons."}}, "run_times": {"this_property": ["r²SCAN+rVV10 single point with band energies, 5 runs (62 atoms, 75 k-points, spin-polarised): from 32 s (bands at 1 k-point) to 3.0 min (bands at 320 k-points) on 16 vCPUs (AMD EPYC), summing to 7.8 min.", "BoltzTraP2, band interpolation and Boltzmann transport (62 atoms, 6 bands, 226 irreducible k-points): 4 s on 4 vCPUs (AMD EPYC).", "Together these used 2.1 vCPU-hours."]}}